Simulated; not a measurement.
{"title": "HF splitting its H–F bond over TiF and O, with a second HF as the proton's relay, on fluorinated rutile TiO₂(110), with 5.2 terminal F and 5.2 bridging F per nm²", "sort": "a cation's further halogenation", "process": "chemical etching, by neutral molecules or atoms in a vacuum, with no ions, light or solvent", "equation": "*TiF + *O + HF(g) + HF(g) → *TiF–F + *O–H + HF(g)", "notation": "A star marks an atom that is bound to the rest of the solid, a dot a dangling bond, and (g) one molecule or atom in the gas. A cation is written with every halogen that touches it, shared ones included, and without its other anions, so that isn't its valence.", "surface": "fluorinated rutile TiO₂(110), with 5.2 terminal F and 5.2 bridging F per nm².", "molecules": ["HF, hydrogen fluoride"], "series": [{"series": "A molecule parts over two of the surface's atoms (the etchant: HF; the surface: fluorinated rutile TiO₂(110), with 5.2 terminal F and 5.2 bridging F per nm²; the site: 1; the cation's halogens: F; the atoms to which its halves are drawn: Ti and O)", "what_changes": "the proton's relay", "here": "HF"}, {"series": "A molecule parts over two of the surface's atoms (the etchant: HF; the proton's relay: HF; the cation's halogens: F; the atoms to which its halves are drawn: a cation and O)", "what_changes": "the surface and its site", "here": "fluorinated rutile TiO₂(110), with 5.2 terminal F and 5.2 bridging F per nm²; site 1, Ti and O"}], "method": {"slab": "The slab was cut from the bulk crystal, with 3 trilayers, of which the lowest is held. Some of the top layer's O were each exchanged for two F, at places that were sought with the learned potential PET-MAD and ranked in r²SCAN+rVV10. Its back has split water, which stands in for the crystal below. For this record DFT relaxed all but the 54 held atoms of the slab's 132 (Ti₃₆H₁₂O₇₂F₁₂), in a periodic cell of 10.97 by 10.97 Å at 72° (1.15 nm²) that is 27.5 Å high.", "dft": "Plane-wave PAW DFT, with a cutoff of 570 eV (around which the plane waves fade out), a 2×2 mesh of k-points shifted from Γ by 0.5 and 0.5 of a step, Gaussian smearing of 0.01 eV and a dipole correction. Each gas is one molecule in a box, at the same cutoff. Structures were converged on r²SCAN+rVV10's own forces, to 0.03 eV/Å unless a doubt says otherwise, by our optimiser, in which a learned potential only chooses the next point. Each energy is then a single point with a search for lower electronic states, magnetic ones included. The values in HSE06-D3(BJ), rev-vdW-DF2, RPBE and ωB97M-V are such single points on r²SCAN+rVV10's structures, and not those methods' own minima or saddles. RPBE has no dispersion term, so can put a state that dispersion binds, as it does a large adsorbed molecule, far too high.", "search": "Paths were searched with the potential PET-MAD (PET-MAD-S 1.6, learned from r²SCAN without spin), with D3(BJ) added. From 5 choices of reacting atoms it relaxed 163 poses with the bonds half made, tried to climb from 13 of them to saddles, and drove the bonds from 16 other starts, and found 8 paths, repeats included. 4 of the lowest paths were then tried in DFT. The record gives one that runs downhill from the gas if there is one, and otherwise the lowest, preferring those without side reactions. Each saddle has a negative curvature in DFT, and was followed down on both sides. A lower path, or another reaction altogether, may exist. Any barrier between the gas and the path's start wasn't searched for in DFT. Beside those counts, a second search from 28 new starts, with another learned potential, offered DFT one further path. The path that is given came from it. The lowest product was also sought by a second search, from new starts.", "zero_point_terms": "They are harmonic, from the vibrations of 13 atoms at and around the reacting bonds, with all the others held.", "warnings": "The optimiser's points go through the program's interface for dynamics, which can warn of a trajectory's energy whenever the search jumps to an unrelated structure. A real change of electronic state at a given structure shows against its single point, and is then listed as a doubt."}, "known_errors": ["This sort of step hasn't been checked against measurements. Where 17 saddles from the same search were set against experiments, mostly for small molecules on silicon and metals, r²SCAN+rVV10's energy from the gas was off by 0.38 eV on average (70% of their mean size), and too low in 16.", "In a random 44 steps with a whole barrier, a harder search from another seed moved that by a mean 0.04 eV (3%), and lowered no highest saddle by over 0.05 eV, but in two it found only a barrier 0.3 or 0.5 eV (5 or 48%) higher. Of eight with a partial or stray path, it lowered one by 1.05 eV (75% of those barriers' mean). Of 11 with no barrier, it gave a saddle in one. ", "Energies are electronic ones, extrapolated to no smearing, with no zero-point, thermal or entropy terms and no spin–orbit coupling. They hold for this slab and coverage, and the slab's size wasn't varied for this case."], "doubts": ["Some of these results are doubtful; see the notes after them."], "reacting_bonds": {"mechanism_searched": "The molecule's F goes to Ti. Its H goes to O. The proton goes by way of a second HF, which takes it and gives up one of its own.", "site_and_mechanism": "over two bonded atoms", "bonds_to_form": ["Ti97–F133", "F135–H134", "O114–H136"], "bonds_to_break": ["F133–H134", "F135–H136"], "bonds_free_to_break_or_stay": ["Ti97–O114"]}, "outcome": "Two saddles were found on the path. The step's largest rise is from the path's start to the products apart.", "values": [{"quantity": "barrier", "definition": "The energy of saddle 2 less that of the path's start. It's the path's largest rise from a minimum to a later saddle.", "eV": {"r²SCAN+rVV10": 1.24, "HSE06-D3(BJ)": 1.54, "rev-vdW-DF2": 1.23, "RPBE": 1.44, "ωB97M-V": 1.49}, "agreement": "The slab's 4 methods with dispersion span 0.31 eV, or 25% of r²SCAN+rVV10's value.", "zero_point_term_to_add_eV": {"r²SCAN+rVV10": -0.08}}, {"quantity": "saddle's energy from the gas", "definition": "The energy of saddle 2 less that of the reactants apart. It's negative where the saddle lies below the gas's level.", "eV": {"r²SCAN+rVV10": 0.5, "HSE06-D3(BJ)": 0.94, "rev-vdW-DF2": 0.67, "RPBE": 1.38, "ωB97M-V": 0.85}, "agreement": "The slab's 4 methods with dispersion agree on the sign, and span 0.44 eV, or 88% of r²SCAN+rVV10's value. RPBE, without dispersion, has the same sign as r²SCAN+rVV10.", "zero_point_term_to_add_eV": {"r²SCAN+rVV10": 0.07}}, {"quantity": "reverse barrier", "definition": "The energy of saddle 2 less that of the path's end. It's the largest such rise on the way back from the path's end.", "eV": {"r²SCAN+rVV10": 0.3, "HSE06-D3(BJ)": 0.38, "rev-vdW-DF2": 0.27, "RPBE": 0.43, "ωB97M-V": 0.46}, "agreement": "The slab's 4 methods with dispersion span 0.19 eV, or 63% of r²SCAN+rVV10's value.", "zero_point_term_to_add_eV": {"r²SCAN+rVV10": -0.15}}, {"quantity": "largest rise", "definition": "Each method's own largest rise from one state to a later one, between the reactants and the products, among the states that it calculated. In r²SCAN+rVV10 it's from the path's start to the products apart. In r²SCAN+rVV10 its surface after the step lies 0.55 eV above the lowest product found, so a better way to the gas may need up to that much less.", "eV": {"r²SCAN+rVV10": 1.36, "HSE06-D3(BJ)": 1.54, "rev-vdW-DF2": 1.28, "RPBE": 1.44, "ωB97M-V": 1.49}, "agreement": "The slab's 4 methods with dispersion span 0.26 eV, or 19% of r²SCAN+rVV10's value.", "zero_point_term_to_add_eV": {"r²SCAN+rVV10": 0.0}}, {"quantity": "adsorption energy", "definition": "The energy of the path's start less that of the reactants apart. It's negative where the gas binds, before it reacts. Only places near the reacting sites were searched.", "eV": {"HSE06-D3(BJ)": -0.6, "rev-vdW-DF2": -0.56, "RPBE": -0.06, "ωB97M-V": -0.64}, "zero_point_term_to_add_eV": {"r²SCAN+rVV10": 0.15}}, {"quantity": "reaction energy", "definition": "The energy of the products apart less that of the reactants apart. It's negative where the step releases energy. The surface after was relaxed from this path's end, and may not be in its lowest form.", "eV": {"r²SCAN+rVV10": 0.62, "HSE06-D3(BJ)": 0.87, "rev-vdW-DF2": 0.73, "RPBE": 0.96}, "zero_point_term_to_add_eV": {"r²SCAN+rVV10": 0.15}}, {"quantity": "reaction energy to the lowest product found", "definition": "The same equation's energy, to the lowest product of a separate search over sites and conformers, which a learned potential proposed and DFT relaxed. No path to that product was calculated. This case's series take this value. Its route or site: over two bonded atoms. In it O85 is bonded to H136, Ti72 and Ti67; Ti97 is bonded to F133, F130, O117, F129, O118 and F124; F133 is bonded to Ti97; H136 is bonded to O85. The lowest product also has Ti97–F124 and Ti97–F129 formed, and Ti97–O109 and Ti97–O114 parted, which its energy includes. In the lowest product H136 lies 2.8 Å under Ti97, where it may not get directly from the gas.", "eV": {"r²SCAN+rVV10": 0.07, "HSE06-D3(BJ)": 0.33, "rev-vdW-DF2": 0.07, "RPBE": 0.0, "ωB97M-V": 0.14}, "agreement": "The slab's 4 methods with dispersion agree on the sign, and span 0.26 eV."}, {"quantity": "reaction energy before anything leaves", "definition": "The energy of the path's end less that of the reactants apart.", "eV": {"r²SCAN+rVV10": 0.21, "HSE06-D3(BJ)": 0.56, "rev-vdW-DF2": 0.4, "RPBE": 0.95, "ωB97M-V": 0.4}, "agreement": "The slab's 4 methods with dispersion agree on the sign, and span 0.35 eV, or 167% of r²SCAN+rVV10's value. RPBE, without dispersion, has the same sign as r²SCAN+rVV10.", "zero_point_term_to_add_eV": {"r²SCAN+rVV10": 0.23}}, {"quantity": "desorption energy of what leaves", "definition": "The energy of the products apart less that of the path's end. It includes the surface's relaxation afterwards, and no barrier to it was searched for. In r²SCAN+rVV10 its surface after the step lies 0.55 eV above the lowest product found, so a better way to the gas may need up to that much less.", "eV": {"r²SCAN+rVV10": 0.42, "HSE06-D3(BJ)": 0.31, "rev-vdW-DF2": 0.32, "RPBE": 0.01, "ωB97M-V": 0.35}, "agreement": "The slab's 4 methods with dispersion agree on the sign, and span 0.11 eV, or 26% of r²SCAN+rVV10's value.", "zero_point_term_to_add_eV": {"r²SCAN+rVV10": -0.08}}], "rate_constants": {"about": "log₁₀ of rates in s⁻¹ over one saddle at one site, by harmonic transition-state theory. Each takes its method's energies, and r²SCAN+rVV10's quantum vibrations of the atoms that the zero-point terms cover, with those under 50 cm⁻¹ raised to that. The spread is that of the methods with dispersion. It isn't the whole error, since tunnelling, other paths, anharmonic motion and the other atoms' entropy are left out. None is given where a barrier is too low for the theory, or from a molecule that the method binds by under 3kT. They haven't been checked against measurements, and aren't rates of growth or etching.", "tables": [{"of": "From the path's start over saddle 2. The molecule can desorb instead, so this doesn't rank gases by how readily they react. The products lie above this saddle, so the whole step can be far slower.", "rates": [{"celsius": 25, "log10_per_second": {"r²SCAN+rVV10": -8.4, "HSE06-D3(BJ)": -13.3, "rev-vdW-DF2": -8.1, "RPBE": null, "ωB97M-V": -12.5}, "spread_in_decades": 5.2}, {"celsius": 250, "log10_per_second": {"r²SCAN+rVV10": -0.3, "HSE06-D3(BJ)": -3.1, "rev-vdW-DF2": -0.1, "RPBE": null, "ωB97M-V": -2.6}, "spread_in_decades": 3.0}, {"celsius": 600, "log10_per_second": {"r²SCAN+rVV10": 3.9, "HSE06-D3(BJ)": 2.3, "rev-vdW-DF2": 4.0, "RPBE": null, "ωB97M-V": 2.5}, "spread_in_decades": 1.7}]}, {"of": "Backwards from the path's end over saddle 2. The molecule can desorb instead, so this doesn't rank gases by how readily they react.", "rates": [{"celsius": 25, "log10_per_second": {"r²SCAN+rVV10": 9.8, "HSE06-D3(BJ)": 8.5, "rev-vdW-DF2": 10.3, "RPBE": null, "ωB97M-V": 7.2}, "spread_in_decades": 3.1}, {"celsius": 250, "log10_per_second": {"r²SCAN+rVV10": 10.8, "HSE06-D3(BJ)": 10.1, "rev-vdW-DF2": 11.1, "RPBE": null, "ωB97M-V": 9.3}, "spread_in_decades": 1.8}, {"celsius": 600, "log10_per_second": {"r²SCAN+rVV10": 11.4, "HSE06-D3(BJ)": 10.9, "rev-vdW-DF2": 11.5, "RPBE": null, "ωB97M-V": 10.5}, "spread_in_decades": 1.0}]}]}, "states": {"about": "All of these are r²SCAN+rVV10's, unless a key names another method. An atom's number is its place in the cell, and a bonded neighbour is any atom within about 1.3 times the sum of the covalent radii, which at a saddle can be a mere contact. Energies count from the surface before the step, with any arriving gas far away. An imaginary wavenumber is from DFT's curvature along a direction that the optimiser's model gave, so its size is a lower limit. Stiff vibrations are the harmonic ones above 1300 cm⁻¹, of the atoms around the reacting bonds alone. A slab's gap and edges are those of the whole thin slab at its k-points, surface states and underside included, so they aren't the material's own. Those points omit Γ, so they can overstate even the slab's gap, and serve only to compare states. Where a molecule has no bound empty level, its LUMO is a state of its box. The dipole is the whole cell's, and is positive where its positive end is on top.", "in_order": [{"state": "the surface before the step", "is": "a minimum", "lengths_Å": {"Ti97–O114": 2.02}, "bonded_neighbours_Å": {"Ti97": "F130 1.75, O118 1.92, O117 1.93, O109 2.02, O114 2.02, O85 2.08", "O114": "Ti107 1.86, Ti102 2.02, Ti97 2.02"}, "bader_charges_e": {"Ti97": 2.4, "O114": -1.17}, "gap_eV": {"r²SCAN+rVV10": 2.2, "HSE06-D3(BJ)": 3.37}, "band_edges_from_the_vacuum_eV": {"r²SCAN+rVV10": {"highest_filled": -9.12, "lowest_empty": -6.92}, "HSE06-D3(BJ)": {"highest_filled": -9.97, "lowest_empty": -6.6}}, "dipole_e_Å": -1.5}, {"state": "the first arriving gas", "is": "a molecule of HF", "lengths_Å": {"F133–H134": 0.92}, "stiff_vibrations_per_cm": [4095], "bonded_neighbours_Å": {"F133": "H134 0.92", "H134": "F133 0.92"}, "bader_charges_e": {"F133": -0.72, "H134": 0.72}, "homo_lumo_gap_eV": {"r²SCAN+rVV10": 9.73, "HSE06-D3(BJ)": 10.74}}, {"state": "the second arriving gas", "is": "a molecule of HF", "lengths_Å": {"F135–H136": 0.92}, "stiff_vibrations_per_cm": [4095], "bonded_neighbours_Å": {"F135": "H136 0.92", "H136": "F135 0.92"}, "bader_charges_e": {"F135": -0.72, "H136": 0.72}, "homo_lumo_gap_eV": {"r²SCAN+rVV10": 9.73, "HSE06-D3(BJ)": 10.74}}, {"state": "the path's start", "is": "a minimum", "lengths_Å": {"Ti97–F133": 3.9, "F135–H134": 1.76, "O114–H136": 2.93, "F133–H134": 0.93, "F135–H136": 0.94, "Ti97–O114": 2.0}, "stiff_vibrations_per_cm": [3698, 3813], "bonded_neighbours_Å": {"Ti97": "F130 1.76, O118 1.93, O117 1.94, O114 2.00, O109 2.00, O85 2.07", "O114": "Ti107 1.85, Ti97 2.00, Ti102 2.05", "F133": "H134 0.93", "H134": "F133 0.93", "F135": "H136 0.94", "H136": "F135 0.94"}, "bader_charges_e": {"Ti97": 2.4, "O114": -1.17, "F133": -0.75, "F135": -0.75, "H136": 0.75, "sum over the atoms from the gas": -0.01}, "gap_eV": {"r²SCAN+rVV10": 2.21, "HSE06-D3(BJ)": 3.38}, "dipole_e_Å": -1.67}, {"state": "saddle 1", "is": "a saddle", "energy_eV": -0.32, "lengths_Å": {"Ti97–F133": 2.49, "F135–H134": 1.52, "O114–H136": 2.94, "F133–H134": 0.96, "F135–H136": 0.96, "Ti97–O114": 1.93}, "angles_deg": {"H134–F133–Ti97": 104, "O114–Ti97–F133": 83, "F133–H134–F135": 168, "H136–F135–H134": 110, "F135–H136–O114": 107, "Ti97–O114–H136": 87}, "imaginary_wavenumber_per_cm": 102, "stiff_vibrations_per_cm": [3168, 3382], "bonded_neighbours_Å": {"Ti97": "F130 1.75, F133 2.49, O114 1.93, O118 1.98, O109 1.99, O117 2.01, O85 2.44", "O114": "Ti102 1.93, Ti97 1.93, Ti107 2.10", "F133": "H134 0.96, Ti97 2.49", "H134": "F133 0.96", "F135": "H136 0.96", "H136": "F135 0.96"}, "bader_charges_e": {"Ti97": 2.39, "O114": -1.19, "F133": -0.76, "H134": 0.76, "F135": -0.76, "H136": 0.76}, "gap_eV": {"r²SCAN+rVV10": 2.2, "HSE06-D3(BJ)": 3.37}, "dipole_e_Å": -1.48}, {"state": "intermediate 1", "is": "a minimum", "energy_eV": -0.36, "lengths_Å": {"Ti97–F133": 2.17, "F135–H134": 1.39, "O114–H136": 2.92, "F133–H134": 1.0, "F135–H136": 0.98, "Ti97–O114": 2.0}, "other_bonds_since_the_reactants": "O85–Ti97 parted"}, {"state": "saddle 2", "is": "a saddle", "energy_eV": 0.5, "lengths_Å": {"Ti97–F133": 2.02, "F135–H134": 1.14, "O114–H136": 1.23, "F133–H134": 1.14, "F135–H136": 1.15, "Ti97–O114": 2.13}, "angles_deg": {"H134–F133–Ti97": 107, "O114–Ti97–F133": 81, "F133–H134–F135": 158, "H136–F135–H134": 90, "F135–H136–O114": 165, "Ti97–O114–H136": 96}, "imaginary_wavenumber_per_cm": 908, "stiff_vibrations_per_cm": [1325, 1630, 1884], "bonded_neighbours_Å": {"Ti97": "F130 1.75, F133 2.02, O118 1.90, O117 1.97, O114 2.13, O109 2.13", "O114": "H136 1.23, Ti102 2.01, Ti97 2.13, Ti107 2.17", "F133": "H134 1.14, Ti97 2.02", "H134": "F135 1.14, F133 1.14", "F135": "H134 1.14, H136 1.15", "H136": "F135 1.15, O114 1.23"}, "bader_charges_e": {"Ti97": 2.39, "O114": -1.27, "F133": -0.71, "H134": 0.73, "F135": -0.71, "H136": 0.67}, "gap_eV": {"r²SCAN+rVV10": 2.21, "HSE06-D3(BJ)": 3.37}, "dipole_e_Å": -1.48, "other_bonds_since_the_reactants": "O85–Ti97 parted"}, {"state": "the path's end", "is": "a minimum", "energy_eV": 0.21, "lengths_Å": {"Ti97–F133": 1.83, "F135–H134": 0.94, "O114–H136": 1.0, "F133–H134": 1.65, "F135–H136": 1.71, "Ti97–O114": 2.18}, "stiff_vibrations_per_cm": [3163, 3655], "bonded_neighbours_Å": {"Ti97": "F130 1.75, F133 1.83, O118 1.93, O117 2.02, O114 2.18, O109 2.22", "O114": "H136 1.00, Ti102 2.12, Ti97 2.18, Ti107 2.18", "F133": "Ti97 1.83", "H134": "F135 0.94", "F135": "H134 0.94", "H136": "O114 1.00"}, "bader_charges_e": {"Ti97": 2.4, "O114": -1.28, "F133": -0.65, "H134": 0.75, "H136": 0.65}, "gap_eV": {"r²SCAN+rVV10": 2.21, "HSE06-D3(BJ)": 3.38}, "dipole_e_Å": -1.47, "other_bonds_since_the_reactants": "O85–Ti97 parted"}, {"state": "the surface after the step", "is": "a minimum", "lengths_Å": {"Ti97–F133": 1.79, "O114–H136": 0.98, "Ti97–O114": 2.29}, "stiff_vibrations_per_cm": [3556], "bonded_neighbours_Å": {"Ti97": "F130 1.75, F133 1.79, O117 1.98, O118 2.02, O109 2.14, O114 2.29", "O114": "H136 0.98, Ti102 2.09, Ti107 2.12, Ti97 2.29", "F133": "Ti97 1.79", "H136": "O114 0.98"}, "bader_charges_e": {"Ti97": 2.4, "O114": -1.26, "F133": -0.6, "H136": 0.63}, "gap_eV": {"r²SCAN+rVV10": 2.21, "HSE06-D3(BJ)": 3.38}, "band_edges_from_the_vacuum_eV": {"r²SCAN+rVV10": {"highest_filled": -9.18, "lowest_empty": -6.97}, "HSE06-D3(BJ)": {"highest_filled": -10.03, "lowest_empty": -6.65}}, "dipole_e_Å": -1.53, "other_bonds_since_the_reactants": "O85–Ti97 parted"}, {"state": "the leaving gas", "is": "a molecule of HF", "lengths_Å": {"F135–H134": 0.92}, "stiff_vibrations_per_cm": [4094], "bonded_neighbours_Å": {"H134": "F135 0.92", "F135": "H134 0.92"}, "bader_charges_e": {"H134": 0.72, "F135": -0.72}, "homo_lumo_gap_eV": {"r²SCAN+rVV10": 9.74, "HSE06-D3(BJ)": 10.74}}]}, "structures": {"about": "Positions in Å of the reacting groups and the atoms that hold them, with the vacuum along +z. The minima and saddles are r²SCAN+rVV10's. The slab is periodic in its plane, so two bonded atoms may be printed a cell apart.", "the path's start": "O85 3.33 10.45 12.82; Ti97 3.38 10.38 14.88; Ti102 1.00 8.62 14.83; Ti107 0.28 12.11 14.69; O109 3.75 12.35 14.83; O114 1.39 10.63 14.78; O117 2.91 8.51 14.76; O118 5.30 10.26 14.77; F130 3.37 10.33 16.64; F133 3.13 12.79 17.95; H134 2.49 12.11 18.06; F135 1.11 11.02 18.06; H136 1.16 10.17 17.66", "saddle 1": "O85 3.31 10.45 12.82; Ti97 3.36 10.41 15.26; Ti102 1.04 8.73 14.78; Ti107 0.18 12.25 14.71; O109 3.75 12.33 14.86; O114 1.46 10.61 14.98; O117 2.92 8.52 14.73; O118 5.28 10.24 14.79; F130 3.67 9.65 16.81; F133 2.89 11.83 17.24; H134 2.28 11.31 17.77; F135 1.20 10.38 18.31; H136 1.08 9.63 17.72", "saddle 2": "O85 3.30 10.46 12.77; Ti97 3.48 10.33 15.63; Ti102 1.09 8.66 14.86; Ti107 0.17 12.27 14.71; O109 3.76 12.30 14.84; O114 1.39 10.59 15.31; O117 2.97 8.60 14.84; O118 5.25 10.22 14.94; F130 3.81 9.41 17.07; F133 3.10 11.64 17.13; H134 2.09 11.34 17.58; F135 1.04 10.91 17.63; H136 1.08 10.67 16.51", "the path's end": "O85 3.30 10.46 12.77; Ti97 3.49 10.31 15.76; Ti102 1.09 8.56 14.85; Ti107 0.15 12.30 14.69; O109 3.77 12.31 14.84; O114 1.38 10.61 15.31; O117 2.96 8.58 14.88; O118 5.26 10.22 15.00; F130 3.88 9.30 17.13; F133 3.08 11.52 17.09; H134 1.71 11.31 17.98; F135 0.82 11.00 17.90; H136 1.07 10.62 16.26"}, "notes_on_the_results": {"doubts": ["Binding on this face swings with the number of layers. On the bare slab, split water is bound about 0.1 eV (8%) more strongly than the mean for six and seven layers, and NH₃ within 2% of it. The slab's highest filled level lies in its lower half, about 0.3 eV inside the upper half's gap. The slab's lowest empty level lies in its lower half, about 0.2 eV inside the upper half's gap. This is the ordered form. One in which a few F have changed places with in-plane O is lower by about 0.01 eV for each F."]}, "run_times": ["search for the step's paths with the learned potential PET-MAD and D3(BJ) (136 atoms): 4,996 s on 16 vCPUs (AMD EPYC).", "starts for a second search with the learned potential PET-MAD and D3(BJ) (136 atoms): 447 s on 8 vCPUs (Intel Xeon).", "searches for saddles and their ends with a learned potential, and not DFT (136 atoms): 38 s on one shared H100.", "single points on a second search's paths with the learned potential PET-MAD and D3(BJ) (136 atoms): 169 s on 4 vCPUs (AMD EPYC).", "r²SCAN+rVV10 relaxation, with the learned potential PET-MAD choosing the steps, 13 runs (132 to 136 atoms): 124 to 917 s each on 16 vCPUs (AMD EPYC, AMD EPYC 9755, Intel Xeon, Intel Xeon 6975P-C).", "r²SCAN+rVV10 single point, with a search for lower electronic states, 18 runs (132 to 136 atoms): 235 to 731 s each on 16 vCPUs (AMD EPYC, AMD EPYC 9755, Intel Xeon, Intel Xeon 6975P-C).", "r²SCAN+rVV10 relaxation of a molecule in the DFT code, with the learned potential PET-MAD choosing the steps, 2 runs (2 atoms): 11 to 27 s each on 8 vCPUs (AMD EPYC, AMD EPYC 9755).", "r²SCAN+rVV10 single point of a molecule in the DFT code, with a search for lower electronic states, 2 runs (2 atoms): 17 to 30 s each on 8 vCPUs (AMD EPYC, AMD EPYC 9755).", "r²SCAN+rVV10 search for saddles and their ends in the DFT code, with the learned potential PET-MAD choosing the steps (136 atoms): 5,721 s on 16 vCPUs (Intel Xeon).", "search for the lowest product with the learned potential PET-MAD and D3(BJ), 2 runs (134 to 136 atoms): 406 to 709 s each on 16 vCPUs (AMD EPYC).", "first guesses at the step's saddles with the learned potential PET-MAD and D3(BJ) (134 atoms): 545 s on 16 vCPUs (AMD EPYC).", "relaxations with a learned potential, and not DFT (134 atoms): 51 s on one shared H100.", "checks of the proposed structures with the learned potential PET-MAD and D3(BJ) (134 atoms): 39 s on 8 vCPUs (AMD EPYC).", "rev-vdW-DF2 single point, with a search for lower electronic states, 2 runs (132 to 134 atoms): 172 to 178 s each on 16 vCPUs (AMD EPYC, Intel Xeon).", "RPBE single point, with a search for lower electronic states, 2 runs (132 to 134 atoms): 116 to 206 s each on 16 vCPUs (AMD EPYC, Intel Xeon).", "HSE06-D3(BJ) single point, with a search for lower electronic states, 2 runs (132 to 134 atoms): 1,716 to 1,846 s each on 16 vCPUs (Intel Xeon).", "a run of the DFT code that needed more memory, 3 runs (132 to 134 atoms): 1,495 to 2,196 s each on 16 vCPUs (Intel Xeon).", "ωB97M-V single point, with a search for lower electronic states (134 atoms): 5,755 s on 32 vCPUs (Intel Xeon).", "rev-vdW-DF2 single point of a molecule in the DFT code, with a search for lower electronic states, 2 runs (2 atoms): 9 to 18 s each on 8 vCPUs (AMD EPYC, Intel Xeon).", "RPBE single point of a molecule in the DFT code, with a search for lower electronic states, 2 runs (2 atoms): 6 to 8 s each on 8 vCPUs (AMD EPYC, Intel Xeon).", "HSE06-D3(BJ) single point of a molecule in the DFT code, with a search for lower electronic states, 2 runs (2 atoms): 12 to 19 s each on 8 vCPUs (AMD EPYC, Intel Xeon).", "ωB97M-V single point of a molecule in the DFT code, with a search for lower electronic states, 2 runs (2 atoms): 30 to 48 s each on 8 vCPUs (AMD EPYC, Intel Xeon).", "ωB97M-V single point, with a search for lower electronic states (132 atoms): 78 s on one H100.", "rev-vdW-DF2 single points on 5 structures in the DFT code, with a search for lower electronic states (136 atoms): 1,101 s on 16 vCPUs (Intel Xeon).", "RPBE single points on 5 structures in the DFT code, with a search for lower electronic states (136 atoms): 1,194 s on 16 vCPUs (Intel Xeon).", "HSE06-D3(BJ) single points on 5 structures in the DFT code, with a search for lower electronic states (136 atoms): 18,011 s on 16 vCPUs (Intel Xeon).", "ωB97M-V single points on 5 structures in the DFT code, with a search for lower electronic states (136 atoms): 14,116 s on 32 vCPUs (AMD EPYC).", "r²SCAN+rVV10 force constants by finite differences in the DFT code, 6 runs (132 to 136 atoms): 1,413 to 4,397 s each on 16 vCPUs (AMD EPYC, Intel Xeon).", "r²SCAN+rVV10 force constants by finite differences in the DFT code, 2 runs (2 atoms): 25 to 45 s each on 8 vCPUs (AMD EPYC, Intel Xeon)."]}